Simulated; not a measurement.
{"formula": "K4ZnF6", "space_group": "R-3c", "property": "orbital make-up of the electronic states", "method": {"name": "r²SCAN, with Löwdin's projections of the states", "program": "our DFT code", "known_error": "In our tests on 61 crystals, our DFT code and VASP agreed within 0.05 eV on a centre and 1 point on a share nine times in ten, but another choice of orbitals often changes a share by 10 to 60% of itself, and typically moves a centre by 0.1 eV, or by 0.3 for an early metal's d and 0.7 for a metal's p."}, "notes": ["Our DFT code projects the states on free atoms' orbitals, made orthogonal by Löwdin's method, and our own script averages over energy, so counts and shares are approximate.", "A shell's centre is the mean energy of the middle 80% of its filled states, over all its element's atoms, and its marks are the means around their 10% and 90% points. Its count includes its share of the bonds, so a formally empty shell has one too.", "What a shell has below the lowest energy that is counted, as in the 2s bands of N, O and F, is left out, so its count can be short.", "In our tests against measurement (in arXiv:1505.05245 and arXiv:2007.11150), r²SCAN put the d states of Zn and Cd 1.6 to 3.2 eV too high.", "Energies are from the valence-band top, and states are counted down to −12 eV, or −17 for K 3p and Zn 3d. A shell may have gaps between its marks, so its centre is a mean and needn't be a level. Weight in a distant band can pull a mark far out, and the centre too.", "The shares of the highest filled and the lowest empty state are means over any states that are degenerate with them. Those within 0.3 eV can differ, since a flatter band nearby can outweigh that state.", "The remaining notes are on the crystal's structure and ground state.", "The gap of a halide in r²SCAN is typically 25 to 35% too narrow, by our tests."], "caution": "Some of these results are doubtful; see the notes after them.", "values": {"filled_shells": {"K 3p": {"electrons_per_atom": 6.0, "centre_eV": -10.47, "lower_mark_eV": -10.7, "upper_mark_eV": -10.3}, "Zn 3d": {"electrons_per_atom": 10.0, "centre_eV": -2.79, "lower_mark_eV": -3.7, "upper_mark_eV": -0.4}, "F 2p": {"electrons_per_atom": 5.8, "centre_eV": -1.59, "lower_mark_eV": -3.2, "upper_mark_eV": -0.7}}, "shares_within_0.3_eV_of_the_valence_band_top_percent": {"F 2p": 65, "Zn 3d": 33, "the rest": 2}, "shares_within_0.3_eV_of_the_conduction_band_bottom_percent": {"F 2p": 3, "the rest": 97}, "shares_of_the_highest_filled_state_percent": {"F 2p": 67, "Zn 3d": 32, "the rest": 1}, "shares_of_the_lowest_empty_state_percent": {"F 2p": 1, "the rest": 99}}, "structure": {"cell": {"a": 10.002, "c": 12.534}, "sites": [["K", "6a", 0, 0, 0.25], ["K", "18e", 0.3659, 0, 0.25], ["Zn", "6b", 0, 0, 0], ["F", "36f", 0.0238, 0.1781, 0.4049]], "relaxed_in": "r²SCAN", "starting_structure": "a calculated one from the Alexandria database"}, "ground_state": {"method": "r²SCAN", "program": "our DFT code", "energy_above_hull_meV_per_atom": 10, "magnetic_order": "none"}, "notes_on_the_results": {"notes": ["The highest energy at which K 3p holds most of the states is −10.26 eV, and the next band begins 6.50 eV above that.", "The rest of the states lies in shells that aren't named, such as most elements' outer s, or in no orbital, as between the atoms. At the conduction-band bottom it is so large that the named shells are a poor description. Most metals' empty p shells aren't projected on, so their neighbours' counts and shares take in part of that weight."]}, "run_times": {"this_property": ["Our DFT code, r²SCAN single point with density of states (22 atoms, 4×4×4 k-mesh, 8×8×8 k-mesh for the density of states): 42 s on 16 vCPUs (Intel Xeon)."]}}